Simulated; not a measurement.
{"formula": "Cs2K3NpO6", "space_group": "C2/m", "property": "electric field gradients and quadrupole couplings", "method": {"name": "r²SCAN", "program": "dft", "known_error": "In our tests on 74 crystals, 83 quadrupole couplings of various elements lay typically 10% from the measured ones, and within 25% four times in five, though small ones can be far off."}, "notes": ["The gradients are for atoms at rest. Vzz is the tensor's principal value of largest size. A coupling is the size of eQVzz/h, for the isotope's tabulated quadrupole moment Q (Stone, IAEA, INDC(NDS)-0833, 2021). A site's number counts its element's sites in the structure's order. The gradients are calculated with harder PAW data than usual, which can change the gradients at elements other than Np by about a tenth.", "Spin–orbit coupling is left out, which can move the gradients at and beside Np. In our tests it moved some heavy elements' by next to nothing, and Bi's in Bi₂Se₃ by over half.", "The remaining notes are on the crystal's structure and ground state.", "Where empty 5f levels set the gap, that in r²SCAN can be far narrower than a hybrid functional's, and we haven't tested it against measurement.", "With spin–orbit coupling a gap in r²SCAN is usually too narrow, so it needn't be nearer the real one than the gap without."], "caution": "Some of these results are doubtful; see the notes after them.", "values": {"sites": {"Cs": {"Vzz_1e21_V_per_m2": 18.5, "asymmetry": 0.29, "isotope": "133Cs", "quadrupole_coupling_size_MHz": 1.53, "highest_NQR_line_MHz": 0.326}, "K1": {"Vzz_1e21_V_per_m2": -6.32, "asymmetry": 0.81, "isotope": "39K", "quadrupole_coupling_size_MHz": 9.22, "highest_NQR_line_MHz": 5.09}, "K2": {"Vzz_1e21_V_per_m2": -3.94, "asymmetry": 0.36, "isotope": "39K", "quadrupole_coupling_size_MHz": 5.75, "highest_NQR_line_MHz": 2.94}, "Np": {"Vzz_1e21_V_per_m2": -7.05, "asymmetry": 0.32, "Vzz_axis": "at 70° to its shortest bond (to O)"}, "O1": {"Vzz_1e21_V_per_m2": 3.59, "asymmetry": 0.15, "isotope": "17O", "quadrupole_coupling_size_MHz": 2.22, "highest_NQR_line_MHz": 0.663}, "O2": {"Vzz_1e21_V_per_m2": 3.7, "asymmetry": 0.07, "isotope": "17O", "quadrupole_coupling_size_MHz": 2.29, "highest_NQR_line_MHz": 0.687}}}, "structure": {"cell": {"a": 7.01, "b": 12.246, "c": 6.375, "beta": 112.76}, "sites": [["Cs", "4g", 0, 0.1693, 0], ["K", "2c", 0, 0, 0.5], ["K", "4h", 0, 0.3495, 0.5], ["Np", "2b", 0, 0.5, 0], ["O", "4i", 0.326, 0, 0.189], ["O", "8j", 0.1847, 0.3832, 0.209]], "relaxed_in": "r²SCAN", "starting_structure": "a calculated one from the Alexandria database"}, "ground_state": {"method": "r²SCAN", "program": "dft", "energy_above_hull_meV_per_atom": 30, "magnetic_order": "none"}, "notes_on_the_results": {"notes": ["Where the asymmetry is near 1, Vzz's sign and axis say little."]}, "run_times": {"this_property": ["r²SCAN single point with electric field gradients (12 atoms, 162 k-points, 800 eV cutoff): 1.7 min on 4 vCPUs (Intel Xeon)."]}}